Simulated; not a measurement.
{"film": "amorphous In–Y oxide (In:Y = 5:1)", "defect": "one added H", "series": "Added H atoms in amorphous In–Y oxide (In:Y = 5:1), from site to site", "method": "Plane-wave PAW DFT in our DFT code, at the one k-point (¼, ¼, ¼) and at the film's own fixed lattice. r²SCAN found the structures, with the middle of a smooth cutoff at 330 eV in the searches and then at 540 eV. HSE06, DD-PBE0 and HISS are single points at those structures, at 510 eV. DD-PBE0 has 1/ε∞ = 0.248 of exact exchange, by the film's calculated ε∞, and HISS is a double range-separated hybrid. An even number of electrons was relaxed without spin, and then tested for a lower magnetic state in r²SCAN, but in the hybrids only at saddles with a narrow gap. \"HSE06, relaxed\" is no single point, but has each structure converged again in HSE06. At each charge DFT relaxed starting structures about the site, and for a full shell that stayed there a learned potential proposed more. The lowest form at the site was taken, which needn't be the lowest in the cell. Where hops were searched, it then settled, step by step, into any lower minimum that it reaches with its electrons kept, either over less than 0.2 eV or, if that minimum is no hop away, by a way no higher than its lowest hop. Values are for the settled form unless they say otherwise. H was searched throughout one sphere, of radius 3.5 Å about an O, so its forms lie at different places. At +1 it's a hydroxyl. At −1 it was searched as H⁻ on metal, and separately as a hydroxyl beside two electrons that metals trap within 4.2 Å of the H, and a level takes the lower of those in each method unless it says otherwise. That second search mostly began by drawing two metals together as the O between them made way, or by making room for a lone pair on any Sn, Sb or Ge. It had no learned potential, hops or settling, so how fast its form arises is unknown, and charge 0 wasn't started from it. A hop moves an O or H by over 1.5 Å to another site, or changes what an H is bonded to. It keeps any trapped electrons at every minimum and saddle on its way, and in r²SCAN has a barrier back of at least 0.15 eV. Its barrier is r²SCAN's highest saddle over the start, with no zero-point energy or correction for images. Where it has several, those within 0.1 eV of that one were tested too, and some lower ones, as where its prefactor is large. Its rate adds the waiting time over any of them that lengthens the wait by a quarter or more in some method. An untested one may still be the slowest. A rate is along that one way, and counts no time in any minimum but the start. A hop's end may fall further. A single hop may be undone, so these aren't the activation energies of diffusion. Climbing-image nudged elastic bands (NEBs) ran towards the likeliest neighbouring minima. A saddle was sought at each hump, and any that converged was relaxed down both sides, until saddles, or NEBs with no hump, joined the two ends, or a few rounds had run. The lowest hops found are given, with each sort of end in turn. Rates are from harmonic transition-state theory with quantum modes and no thermal expansion, times Skodje and Truhlar's tunnelling factor for a parabolic barrier. A prefactor is one saddle's rate divided by exp(−barrier/kT), so it includes the zero-point energy, which the barrier leaves out. Every method's rate has r²SCAN's prefactor, in which any other mode within 15 cm⁻¹ of zero counts as 15. The modes are the whole cell's, at the lower cutoff. Structures and charges are r²SCAN's. A metal counts as bonded to O and to H within 2.65 and 2.45 Å for In and 2.95 and 2.7 Å for Y. A bond to O is broken or made if it passes that by 0.15 Å on both sides. Coordinates are in Å from the O, the vacant site, the H or the middle of two H.", "film's_making": "The film is modelled by 6 cubic and periodic cells of 150 atoms, with no surface and no hydrogen of their own. They're fully oxidised (In at +3, Y at +3), so no cation dopes them, and they have no carriers. A learned potential cooled each from a melt, at 30 K/ps from 1,900 to 700 K, at no pressure. Its cations began mixed at random, and cells so small can't show whether they would separate. 2 more of this film's cells were dropped for beginning to crystallise. r²SCAN relaxed the cells to zero pressure, though a cube keeps a shear stress, mostly of 1 to 2 GPa, and aged them: it put a vacancy (neutral, and +2) or a proton at each O, or a hydride beside each metal atom, relaxed, undid that and relaxed again, and kept forms that were over 0.04 eV lower with no O–O or metal–metal bond. A wider search can still find lower ones. A sputtered or ALD film isn't made so, and its structure may differ.", "known_errors": "A random sample of defects was repeated, across some tens of amorphous oxides of In or Sn with various other cations. At the same structures, 55 r²SCAN barriers differed in VASP by 0.04 eV (root mean square; 5% of their mean). Against the RPA at the same structures, 227 barriers differed by 14% of their mean in r²SCAN, 8% in HSE06, 7% in DD-PBE0 and 18% in HISS (root mean squares). On average r²SCAN's were 7% lower, and HISS's 7% higher. The following tests are of the same methods in amorphous In–Ga–Zn oxides, and not in this film. At 34 sites r²SCAN's search was repeated with twice the effort and another seed. Of their 50 lowest barriers, 37 stayed within 0.05 eV. The rest moved by a median of 24%, and three several-fold, mostly as the defect began in another form. At the full cutoff and with opposite finite differences, 12 hops' r²SCAN prefactors moved by 0.08 of a decade (root mean square; 20%), but the harmonic approximation itself wasn't tested. Converged again in cells eight times as large, in r²SCAN at the lower cutoff, 61 barriers moved by 0.10 eV (root mean square; 12% of their mean), and most where the defect rearranges the film widely. Nine more had saddles whose filled level lay over r²SCAN's conduction edge or within 0.3 eV of it, and at least four of those ionised. Even with their electrons kept at the defect, the nine fell by 25% on average (17% in HSE06 at those structures), and two by over 75%. ", "lab_check": "Nothing that this method gives for defects in this film has been checked against measurements. Against six measured amorphous oxides with Sn or Mg, HSE06's gaps were on average 31% too narrow, and HISS's and DD-PBE0's 12 and 15% off (root mean squares). What follows is of the same method in oxides of In, Ga and Zn alone. We found no measurement of single hops in a film, or of H⁻'s, so only H⁺'s long-range diffusion was tested. For H⁺ in crystalline In₂O₃, HSE06's diffusivity at 450 °C was 6 times the measured one, within our bar of 30 times, but its activation energy was 44% (0.21 eV) too high, which misses our bar of 25%. In amorphous InGaZnO₄, HSE06's diffusivity (a geometric mean of eight cells) was off from four measured ones by a factor of 12 (from the logarithms' root mean square), within the bar of 30, being about 12 times too low at 100 °C and 19 times too high at 400. Its activation energy was 54% (0.44 eV) over the slope through those four, which misses the bar of 25%, and the other methods' were 46 to 68% over. The search was widened after the first comparison, in which HSE06 had a factor of 14 and 61%. The four are from one study, by way of a later paper's figure, of films rich in H whose ratio we took to be 1:1:1, and don't lie on one line: deuterium's slope up to 200 °C is 0.89 eV, and H's from 300 °C is 1.29. In crystalline ZnO, where we set no bar as measured slopes disagree, HSE06's diffusivity at 300 °C was about 85 times two measured ones, which traps may lower. Models of films' anneals and transistors' drift that were built on like calculations have missed their tests against measurements.", "cell": {"atoms": "In50 Y10 O90", "side_Å": 12.67, "film's_density_g/cm³": 6.63}, "site": "cell 3, site 62, an O that was chosen at random, apart from its cell's others", "charges": [{"charge": "+1", "start": {"hydrogen_is": "a hydroxyl", "hydrogen": [{"nearest_O_Å": 0.984, "next_O_Å": 1.92, "between_those_O_Å": 2.89, "nearest_O's_metals": "In at 2.21 Å (5 O), In at 2.34 Å (6 O), In at 2.48 Å (6 O)", "Bader_charge_e": 0.57}]}, "search": "17 relaxations at neighbouring places, 35 NEBs and 42 saddles", "hops": [{"hop": "the proton moves to another O", "saddles_on_the_way": 2, "at_the_highest": "H turns on its O", "H_moves_Å": [2.82], "film's_change": {"furthest_move": "O by 0.52 Å", "move_over_0.5_Å": "1 O"}, "saddle": {"its_unstable_mode_moves_most": "H", "hydrogen": [{"nearest_O_Å": 0.965, "next_O_Å": 2.13, "between_those_O_Å": 2.92, "nearest_O's_metals": "In at 2.15 Å (5 O), In at 2.18 Å (5 O)", "Bader_charge_e": 0.55}], "atoms_within_3.5_Å_of_the_moving_H_xyz": "H 0.00 0.00 0.00; O -0.87 -0.34 -0.24; O 0.87 1.85 0.61; O 2.21 -0.36 -0.57; In 1.25 1.33 -1.44; In -1.40 -1.01 1.73; In 2.09 0.03 1.51; O 0.61 -1.46 2.20; In -1.04 -2.19 -1.38; O -1.34 1.11 2.40; O -2.18 2.41 -0.38; In -0.93 2.87 1.31; O -0.32 2.24 -2.47; O -1.85 -2.78 0.57; O -1.81 -0.75 -2.77; In -2.28 1.30 -2.24", "imaginary_wavenumber_cm⁻¹": 398}, "end": {"hydrogen_is": "a hydroxyl", "hydrogen": [{"nearest_O_Å": 1.009, "next_O_Å": 1.63, "between_those_O_Å": 2.53, "nearest_O's_metals": "In at 2.20 Å (6 O), In at 2.28 Å (6 O), In at 2.37 Å (6 O)", "Bader_charge_e": 0.59}]}, "end_over_the_start_eV": {"r²SCAN": 0.26, "HSE06": 0.26, "DD-PBE0": 0.26, "HISS": 0.29, "HSE06, relaxed": 0.26}, "barrier_eV": {"r²SCAN": 0.45, "HSE06": 0.37, "DD-PBE0": 0.38, "HISS": 0.34, "HSE06, relaxed": 0.37}, "barrier's_range_across_methods": {"eV": 0.11, "percent_of_their_mean": 30}, "zero-point_change_eV": 0.01, "other_saddles_that_slow_it": [{"over_r²SCAN's_highest_eV": {"r²SCAN": -0.15, "HSE06": -0.07, "DD-PBE0": -0.07, "HISS": 0.02}, "imaginary_wavenumber_cm⁻¹": 625, "zero-point_change_eV": -0.1, "prefactor_THz": {"100 °C": 17.0, "250 °C": 7.2, "400 °C": 4.5}}], "rates": {"100 °C": {"prefactor_THz": 2.0, "log10_of_the_rate_per_second": {"r²SCAN": 6.2, "HSE06": 7.3, "DD-PBE0": 7.2, "HISS": 7.7, "HSE06, relaxed": 7.2}, "range_in_decades": 1.4, "H's_rate_over_D's": 1.4}, "250 °C": {"prefactor_THz": 2.1, "log10_of_the_rate_per_second": {"r²SCAN": 8.0, "HSE06": 8.7, "DD-PBE0": 8.7, "HISS": 8.9, "HSE06, relaxed": 8.7}, "range_in_decades": 0.9, "H's_rate_over_D's": 1.3}, "400 °C": {"prefactor_THz": 2.2, "log10_of_the_rate_per_second": {"r²SCAN": 9.0, "HSE06": 9.5, "DD-PBE0": 9.5, "HISS": 9.6, "HSE06, relaxed": 9.5}, "range_in_decades": 0.6, "H's_rate_over_D's": 1.3}}, "notes": ["Its rates, and H's over D's (in r²SCAN), count the other saddle given too, while the barrier and the prefactor beside them are those of r²SCAN's highest alone. A height over it is from single points at both saddles, as the search left them, with spin tested only at a narrow gap. Relaxed HSE06 takes HSE06's."]}, {"hop": "the proton moves to another O", "saddles_on_the_way": 2, "at_the_highest": "H turns on its O", "H_moves_Å": [3.03], "film's_change": {"furthest_move": "O by 0.57 Å", "move_over_0.5_Å": "1 O", "bonds_broken": "1 In–O", "bonds_made": "1 In–O"}, "saddle": {"its_unstable_mode_moves_most": "H", "hydrogen": [{"nearest_O_Å": 0.962, "next_O_Å": 2.1, "between_those_O_Å": 2.8, "nearest_O's_metals": "In at 2.13 Å (6 O), In at 2.18 Å (5 O)", "Bader_charge_e": 0.53}], "atoms_within_3.5_Å_of_the_moving_H_xyz": "H 0.00 0.00 0.00; O -0.15 -0.43 0.85; O 1.70 -0.15 -1.22; In 0.02 -1.08 -2.05; O -0.98 0.84 -1.97; In -2.26 -0.16 1.09; In 1.36 0.47 2.13; Y 1.27 1.99 -1.14; O -2.35 -1.31 -0.71; O 0.85 2.36 1.31; O -2.28 1.98 0.72; O -1.30 0.79 3.08", "imaginary_wavenumber_cm⁻¹": 268}, "end": {"hydrogen_is": "a hydroxyl", "hydrogen": [{"nearest_O_Å": 0.983, "next_O_Å": 1.99, "between_those_O_Å": 2.73, "nearest_O's_metals": "In at 2.25 Å (6 O), In at 2.28 Å (5 O), In at 2.36 Å (6 O)", "Bader_charge_e": 0.56}]}, "end_over_the_start_eV": {"r²SCAN": 0.56, "HSE06": 0.51, "DD-PBE0": 0.52, "HISS": 0.53, "HSE06, relaxed": 0.5}, "barrier_eV": {"r²SCAN": 0.8, "HSE06": 0.68, "DD-PBE0": 0.69, "HISS": 0.66, "HSE06, relaxed": 0.66}, "barrier's_range_across_methods": {"eV": 0.14, "percent_of_their_mean": 20}, "zero-point_change_eV": 0.04, "rates": {"100 °C": {"prefactor_THz": 0.31, "log10_of_the_rate_per_second": {"r²SCAN": 0.7, "HSE06": 2.4, "DD-PBE0": 2.2, "HISS": 2.6, "HSE06, relaxed": 2.5}, "range_in_decades": 1.9, "H's_rate_over_D's": 1.2}, "250 °C": {"prefactor_THz": 0.39, "log10_of_the_rate_per_second": {"r²SCAN": 3.9, "HSE06": 5.1, "DD-PBE0": 5.0, "HISS": 5.3, "HSE06, relaxed": 5.2}, "range_in_decades": 1.4, "H's_rate_over_D's": 1.2}, "400 °C": {"prefactor_THz": 0.43, "log10_of_the_rate_per_second": {"r²SCAN": 5.7, "HSE06": 6.6, "DD-PBE0": 6.5, "HISS": 6.7, "HSE06, relaxed": 6.7}, "range_in_decades": 1.1, "H's_rate_over_D's": 1.1}}}, {"hop": "the proton moves to another O", "saddles_on_the_way": 2, "H_moves_Å": [3.04], "film's_change": {"furthest_move": "O by 0.61 Å", "move_over_0.5_Å": "1 O"}, "saddle": {"its_unstable_mode_moves_most": "H", "hydrogen": [{"nearest_O_Å": 1.222, "next_O_Å": 1.25, "between_those_O_Å": 2.44, "nearest_O's_metals": "In at 2.16 Å (6 O), In at 2.21 Å (6 O), Y at 2.52 Å (6 O)", "Bader_charge_e": 0.58}], "atoms_within_3.5_Å_of_the_moving_H_xyz": "H 0.00 0.00 0.00; O 0.28 -0.76 -0.91; O -0.62 0.76 0.77; In -1.81 -1.10 -0.24; In 0.75 2.39 -0.05; In 2.42 -0.49 -0.91; O 2.36 1.05 0.66; O -2.22 0.58 -1.51; O 1.44 1.50 -1.91; Y -0.36 0.58 -2.95; In -1.59 0.36 2.70; O -2.27 -1.46 1.78; O 0.36 -0.25 3.30; O -1.06 -3.16 0.00; In 1.79 1.29 2.68", "imaginary_wavenumber_cm⁻¹": 1084}, "end": {"hydrogen_is": "a hydroxyl", "hydrogen": [{"nearest_O_Å": 0.986, "next_O_Å": 1.88, "between_those_O_Å": 2.77, "nearest_O's_metals": "In at 2.21 Å (6 O), In at 2.38 Å (6 O), Y at 2.72 Å (8 O), Y at 2.81 Å (6 O)", "Bader_charge_e": 0.57}]}, "end_over_the_start_eV": {"r²SCAN": 0.65, "HSE06": 0.69, "DD-PBE0": 0.69, "HISS": 0.76, "HSE06, relaxed": 0.66}, "barrier_eV": {"r²SCAN": 0.89, "HSE06": 0.89, "DD-PBE0": 0.91, "HISS": 0.99, "HSE06, relaxed": 0.9}, "barrier's_range_across_methods": {"eV": 0.11, "percent_of_their_mean": 12}, "zero-point_change_eV": -0.12, "rates": {"100 °C": {"prefactor_THz": 230.0, "log10_of_the_rate_per_second": {"r²SCAN": 2.4, "HSE06": 2.3, "DD-PBE0": 2.1, "HISS": 0.9, "HSE06, relaxed": 2.2}, "range_in_decades": 1.4, "H's_rate_over_D's": 4.9}, "250 °C": {"prefactor_THz": 63.0, "log10_of_the_rate_per_second": {"r²SCAN": 5.2, "HSE06": 5.2, "DD-PBE0": 5.1, "HISS": 4.2, "HSE06, relaxed": 5.1}, "range_in_decades": 1.0, "H's_rate_over_D's": 3.1}, "400 °C": {"prefactor_THz": 33.0, "log10_of_the_rate_per_second": {"r²SCAN": 6.9, "HSE06": 6.8, "DD-PBE0": 6.7, "HISS": 6.1, "HSE06, relaxed": 6.8}, "range_in_decades": 0.8, "H's_rate_over_D's": 2.4}}}]}, {"charge": "−1", "start": {"hydrogen_is": "H on metal", "hydrogen": [{"nearest_O_Å": 2.39, "its_metals": "In at 1.81 Å (5 O), In at 2.29 Å (5 O), In at 2.31 Å (4 O)", "Bader_charge_e": -0.45}]}, "search": "22 relaxations at neighbouring places, 21 NEBs and 21 saddles", "ionising": "It can give electrons to the conduction band, as it becomes a hydroxyl. In r²SCAN the lowest such way found has its top 0.92 eV over the start. That is only an upper bound, and has no rate, since the band lies well over its true edge at this k-point.", "hops": [{"hop": "H moves among the metals", "saddles_on_the_way": 1, "at_the_highest": "a rearrangement on the way", "H_moves_Å": [2.63], "film's_change": {"furthest_move": "O by 1.31 Å", "move_over_0.5_Å": "7 O and 1 In", "bonds_broken": "4 In–O", "bonds_made": "3 In–O and 1 Y–O"}, "saddle": {"its_unstable_mode_moves_most": "O", "hydrogen": [{"nearest_O_Å": 2.318, "its_metals": "In at 1.90 Å (5 O), In at 1.95 Å (4 O)", "Bader_charge_e": -0.41}], "moving_O's_metals": "In at 2.10 Å (4 O), In at 2.22 Å (6 O), In at 2.28 Å (7 O), In at 2.58 Å (5 O)", "atoms_within_3.5_Å_of_the_moving_O_xyz": "O 0.00 0.00 0.00; In -1.07 -1.33 -1.23; In 0.83 1.75 -1.09; In 1.52 0.55 1.61; H -2.38 -0.68 0.06; In -1.72 -0.57 1.84; O 2.59 0.39 -0.40; O 0.61 2.52 0.88; O 0.21 -0.96 2.64; O 0.45 -1.73 -2.74; O -1.96 0.00 -2.62; In 2.37 -1.02 -2.03; O 1.44 0.85 -2.96; O -1.62 1.63 2.60", "imaginary_wavenumber_cm⁻¹": 26}, "end": {"hydrogen_is": "H on metal", "hydrogen": [{"nearest_O_Å": 2.505, "its_metals": "In at 1.83 Å (4 O), In at 1.97 Å (4 O)", "Bader_charge_e": -0.42}]}, "end_over_the_start_eV": {"r²SCAN": 0.29, "HSE06": 0.33, "DD-PBE0": 0.33, "HISS": 0.32, "HSE06, relaxed": 0.33}, "barrier_eV": {"r²SCAN": 0.47, "HSE06": 0.47, "DD-PBE0": 0.47, "HISS": 0.43}, "barrier's_range_across_methods": {"eV": 0.04, "percent_of_their_mean": 8}, "zero-point_change_eV": -0.01, "rates": {"100 °C": {"prefactor_THz": 1.9, "log10_of_the_rate_per_second": {"r²SCAN": 5.9, "HSE06": 5.9, "DD-PBE0": 6.0, "HISS": 6.4}, "range_in_decades": 0.5, "H's_rate_over_D's": 1.1}, "250 °C": {"prefactor_THz": 1.8, "log10_of_the_rate_per_second": {"r²SCAN": 7.7, "HSE06": 7.7, "DD-PBE0": 7.8, "HISS": 8.1}, "range_in_decades": 0.4, "H's_rate_over_D's": 1.1}, "400 °C": {"prefactor_THz": 1.8, "log10_of_the_rate_per_second": {"r²SCAN": 8.7, "HSE06": 8.7, "DD-PBE0": 8.8, "HISS": 9.0}, "range_in_decades": 0.3, "H's_rate_over_D's": 1.0}}, "notes": ["At the saddle, a run in relaxed HSE06 failed."]}, {"hop": "H moves among the metals", "saddles_on_the_way": 1, "H_moves_Å": [3.86], "film's_change": {"furthest_move": "O by 0.70 Å", "move_over_0.5_Å": "2 O", "bonds_broken": "2 In–O", "bonds_made": "2 In–O"}, "saddle": {"its_unstable_mode_moves_most": "H", "hydrogen": [{"nearest_O_Å": 2.085, "its_metals": "In at 1.78 Å (4 O), In at 2.33 Å (5 O), Y at 2.37 Å (7 O)", "Bader_charge_e": -0.45}], "atoms_within_3.5_Å_of_the_moving_H_xyz": "H 0.00 0.00 0.00; In -0.72 1.59 0.36; O 0.35 -2.04 0.27; In 0.67 -0.97 2.01; O -0.94 1.16 -1.80; Y -0.56 -1.40 -1.83; O 0.39 1.13 2.10; O 1.70 -0.88 -1.88; Y 1.10 1.29 -2.71; O -2.72 1.87 0.81; O 2.72 1.76 -1.06", "imaginary_wavenumber_cm⁻¹": 341}, "end": {"hydrogen_is": "H on metal", "hydrogen": [{"nearest_O_Å": 2.408, "its_metals": "In at 1.86 Å (4 O), In at 2.21 Å (5 O)", "Bader_charge_e": -0.46}]}, "end_over_the_start_eV": {"r²SCAN": 0.25, "HSE06": 0.26, "DD-PBE0": 0.26, "HISS": 0.26, "HSE06, relaxed": 0.25}, "barrier_eV": {"r²SCAN": 0.75, "HSE06": 0.74, "DD-PBE0": 0.74, "HISS": 0.75, "HSE06, relaxed": 0.74}, "barrier's_range_across_methods": {"eV": 0.01, "percent_of_their_mean": 1}, "zero-point_change_eV": 0.0, "rates": {"100 °C": {"prefactor_THz": 6.6, "log10_of_the_rate_per_second": {"r²SCAN": 2.7, "HSE06": 2.8, "DD-PBE0": 2.8, "HISS": 2.7, "HSE06, relaxed": 2.8}, "range_in_decades": 0.1, "H's_rate_over_D's": 1.3}, "250 °C": {"prefactor_THz": 7.1, "log10_of_the_rate_per_second": {"r²SCAN": 5.7, "HSE06": 5.7, "DD-PBE0": 5.7, "HISS": 5.6, "HSE06, relaxed": 5.7}, "range_in_decades": 0.1, "H's_rate_over_D's": 1.3}, "400 °C": {"prefactor_THz": 7.4, "log10_of_the_rate_per_second": {"r²SCAN": 7.3, "HSE06": 7.3, "DD-PBE0": 7.3, "HISS": 7.3, "HSE06, relaxed": 7.3}, "range_in_decades": 0.1, "H's_rate_over_D's": 1.3}}}]}], "note_on_the_runs": "A run of rough relaxations has up to four, with the time of all and the steps of the longest.", "run_times": ["rough r²SCAN relaxations of a search, in our DFT code, 11 runs (151 atoms): 122 to 1,055 s each on 4 vCPUs (AMD EPYC, Intel Xeon).", "rough r²SCAN bands, with their saddles and descents, in our DFT code, 56 runs (151 atoms): 145 to 4,677 s each on 4 vCPUs (AMD EPYC, Intel Xeon).", "r²SCAN saddle search and single point, in our DFT code, 6 runs (151 atoms): 388 to 1,280 s each on 8 vCPUs (Intel Xeon).", "single points in HSE06, DD-PBE0, HISS, with the search for lower states, in our DFT code, 10 runs (151 atoms): 40 to 83 s each on one H100.", "HSE06 saddle search and single point, in our DFT code, 4 runs (151 atoms): 27 to 29 s each on one H100.", "r²SCAN relaxation and single point, in our DFT code, 5 runs (151 atoms): 331 to 896 s each on 8 vCPUs (Intel Xeon).", "HSE06 relaxation and single point, in our DFT code, 5 runs (151 atoms): 21 to 25 s each on one H100.", "the whole cell's rough r²SCAN force constants, by finite differences, in our DFT code, 8 runs (151 atoms): 146 to 178 s each on one H100.", "single points in r²SCAN, HSE06, DD-PBE0, HISS, with the search for lower states, in our DFT code, 2 runs (151 atoms): 49 to 50 s each on one H100."]}